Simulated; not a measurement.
{"formula": "ZrIr2Si2", "space_group": "P4/nmm", "property": "optical response and colour of a metal", "method": {"name": "r²SCAN", "program": "dft", "known_error": "In our tests on 21 metals, its reflectance near 633 nm missed the measured one by 4 percentage points in the median, but by 19 to 28 in copper, TiN and AuAl₂, and in an earlier test by 38 in VN."}, "notes": ["The spectrum is that of independent particles, without local fields or spin–orbit coupling. The free electrons' damping isn't calculated, but taken as 0.1 eV. The transitions between bands are smeared by 0.1 eV, and their lifetimes, which would smooth peaks and dips, are left out.", "A reflectance is a flat surface's at normal incidence, and the colour is that of its mirror reflection in daylight. They and ε are means over polarisations. The film is free-standing and has that mean ε, and the sunlight is AM1.5G. The sphere is far smaller than the wavelength, and a value for a range is a mean over photon energy. The dip is the lowest clear local minimum from 390 to 750 nm, and its place is only rough.", "The lowest plasmon is taken as the first energy at which ε₁ rises through zero with an ε₂ under 2, or under 5 if that zero is sharp. The strongest peak of energy loss can lie far higher. Over 8 eV ε₁ often grazes zero, so the plasmon can be many eV wide, and another zero could have counted. Its energy hasn't been tested against measurement."], "structure": {"origin_choice": 2, "cell": {"a": 4.025, "c": 9.701}, "sites": [["Zr", "2c", 0.25, 0.25, 0.2509], ["Ir", "2a", 0.75, 0.25, 0], ["Ir", "2c", 0.25, 0.25, 0.6289], ["Si", "2b", 0.75, 0.25, 0.5], ["Si", "2c", 0.25, 0.25, 0.8656]], "relaxed_in": "r²SCAN", "starting_structure": "a calculated one, made by putting other elements into a structure from the Materials Project or the Crystallography Open Database and relaxing it with the learned potential PET-OMat"}, "values": {"unscreened_plasma_energy_of_free_electrons_eV": 3.91, "least_unscreened_plasma_energy_over_polarisations_eV": 2.94, "polarisation_of_plasmon_and_onset": "across c", "lowest_plasmon_eV": 21.73, "interband_onset_eV": null, "reflectance_percent": {"450 nm": 49, "550 nm": 50, "633 nm": 43, "650 nm": 42}, "permittivity_at_633_nm": {"ε1": 9.6, "ε2": 14}, "dip_in_reflectance": {"wavelength_nm": 660, "reflectance_percent": 42}, "interband_ε2": {"0.5 eV": 50, "0.75 eV": 27, "1 eV": 17, "1.25 eV": 19, "1.5 eV": 19, "2 eV": 14, "3 eV": 15, "5 eV": 11}, "colour_CIELAB": {"L*": 75, "a*": -6, "b*": 0, "C*": 6}, "sunlight_absorbed_by_an_opaque_piece_percent": 49, "daylight_through_a_10_nm_film_percent": 23, "width_of_hyperbolic_range_eV": 0.0, "absorption_of_a_small_sphere_in_water_um2_per_um3": {"400 to 700 nm": 11, "700 to 1350 nm": 6.7}, "mean_interband_ε2_from_800_to_2500_nm": 24}, "ground_state": {"method": "r²SCAN", "program": "dft", "energy_above_hull_meV_per_atom": 11, "magnetic_order": "none"}, "notes_on_the_results": {"notes": ["The free electrons' plasma energy is 3.91 eV (4.3 across c and 2.9 along c). The plasmon is given for light polarised across c, where the crystal conducts best. That polarisation's ε₁ first rises through zero at 1.05 eV, but with an ε₂ of 14 that is too damped to count as a plasmon. The lowest zero that is sharp, or has little loss, is the plasmon at 21.73 eV.", "Up to 8 eV, the mean ε₂ of the transitions between bands has a local peak of 22 at 2.4 eV. For light polarised across c, the ε₂ of the transitions between bands is already over 1 at 0.3 eV, the lowest energy that is looked at, so no onset is given. A clear window, in which it stays under 1 just above the plasmon, is looked for only where the plasmon lies under 5 eV.", "At 633 nm, depending on the polarisation, it reflects 40% across c and 48% along c, a contrast of 7 points by the unrounded values.", "Between 0.5 and 5 eV, a small sphere of it in water absorbs with its most prominent peak at 1.76 eV, where its cross-section for each volume is 8.9 μm² per μm³ and ε is 1.0 + 19i for the polarisation that absorbs most. By 5 eV that cross-section has risen further, to 42. The sphere's plasmon needs ε₁ near −3.5 and a small ε₂.", "From 6.20 eV to 7.80 eV, ε₁ is negative for one polarisation and positive for another, and that is the widest of several such stretches. But to count as hyperbolic it has to be larger in size than ε₂ in both, and no such range is 0.05 eV wide. Within that stretch it comes nearest at 7.64 eV, where ε is 1.1 + 7.6i across c and −0.76 + 5.8i along c."]}, "run_times": {"this_property": ["r²SCAN single point with independent-particle optics (10 atoms, 384 k-points, 192-point k-mesh for the optics, 134 bands, k·p interpolation between the k-points): 70 s on 4 vCPUs (AMD EPYC)."]}}